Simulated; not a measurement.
{"material": "amorphous Hf₆₉Y₁₇Si₉Al₅ oxide", "family": "amorphous high-κ oxides", "design": {"base": "Hf", "second": "Y", "second_percent": 17, "third": "Al", "third_percent": 5, "fourth": "Si", "fourth_percent": 9, "nitrogen": 0}, "nominal_atomic_percent": {"Al": 1.73, "Hf": 23.88, "O": 65.4, "Si": 3.11, "Y": 5.88}, "method": "One cell of this glass, which learned potentials quenched from the melt and DFT then relaxed. One cell's values scatter about the glass's. Springs kept the hot anions from pairing. So fast a quench leaves more disorder than a real glass has, and the composition may really crystallise or unmix. VASP then calculated the cells in r²SCAN+rVV10 at one k-point, without spin. A cell counts as relaxed if no force is over 0.15 eV/Å. A learned potential proposes how the ions follow a strain or a field, and directions in which it slides are pinned. That can leave one cell's modulus a fifth too high. The moduli are Voigt's averages, an upper bound. Neighbours are counted within 1.32 times the cation's usual distance to its three nearest anions, and their means are over the cations. The mean bond length averages each kind of bond's median. The formation energy is from the elements' crystals and molecules, whose runs had their own cutoff and k-meshes, with no correction. The electrons' responses are plain r²SCAN's. The spectrum is of independent electrons on a finer mesh, with the empty bands raised by HSE06's shift. Tauc's line is fitted where α is 30,000 to 200,000 per cm, and no gap is given where it ends well below the cells' lowest transitions. The index is at 633 nm, from ε∞ in a finite field, with that spectrum's dispersion.", "check_against_measurements": {"summary": "Against measurements on dense films and bulk glasses of oxides and oxynitrides, this method's mean error, and its root-mean-square error in a change, were: density 1% low and 5% (45 cases); Young's modulus 18% low and 21% (29 cases); index 1% high and 3% (34 cases); dielectric constant κ 3% low and 37% (76 cases); Tauc gap 13% low and 23% (31 cases, and 1 with no value). Over amorphous materials of all sorts, they were 1% high and 2% for 50 bond lengths, and 1% high and 13% for 53 coordination numbers. No formation energy or thermal conductivity was compared.", "properties": {"density": {"bar": "met", "least_change_taken_as_resolved": "12%"}, "Young's modulus": {"bar": "missed, with an error in a change of 21% (23% among films), against a bar of 11% and 64% for predicting no change", "least_change_taken_as_resolved": "26%"}, "refractive index": {"bar": "missed, with an error in a change of 4.1% among films, against a bar of 3.5% and 19% for predicting no change", "least_change_taken_as_resolved": "7%"}, "dielectric constant κ": {"bar": "missed, with an error in a change of 37% (45% among films), against a bar of 15% and 90% for predicting no change", "least_change_taken_as_resolved": "57%"}, "Tauc gap": {"bar": "missed, with an error in a change of 23%, against a bar of 9% and 39% for predicting no change", "least_change_taken_as_resolved": "26%"}, "mean bond length": {"bar": "missed, with an error in a change of 2.7% among films, against a bar of 2% and 22% for predicting no change", "least_change_taken_as_resolved": "4%"}, "mean coordination number": {"bar": "missed, with an error in a change of 13% (15% among films), against a bar of 10% and 69% for predicting no change", "least_change_taken_as_resolved": "17%"}}}, "atoms_in_the_cell": {"Al": 2, "Hf": 24, "O": 66, "Si": 3, "Y": 6}, "density_g_per_cm3": 8.425, "youngs_modulus_gpa": 153.488, "mean_coordination": 6.514, "mean_bond_length_angstrom": 2.132, "formation_energy_ev_per_atom": -3.666, "static_dielectric_constant": 21.696, "refractive_index": 2.071, "tauc_gap_ev": 5.509, "bulk_modulus_gpa": 120.883, "shear_modulus_gpa": 59.566, "electronic_dielectric_constant": 4.171, "hse06_gap_between_levels_at_gamma_ev": 5.578, "failures": [], "structure_from_the_learned_potential": {"cubic_cell_side_angstrom": 10.621, "positions_angstrom": {"Al": [[3.696, 3.381, 1.438], [4.085, 1.232, 9.427]], "Hf": [[9.421, 0.167, 8.687], [0.66, 1.157, 0.47], [6.386, 9.949, 7.366], [10.002, 7.104, 3.93], [5.499, 8.803, 0.091], [2.638, 9.566, 8.286], [6.284, 0.745, 3.813], [6.225, 7.703, 4.239], [1.446, 2.032, 7.95], [0.797, 5.616, 1.357], [5.76, 5.077, 9.531], [3.743, 3.934, 7.034], [4.028, 6.219, 1.589], [5.529, 4.17, 4.0], [9.148, 2.829, 2.785], [2.537, 6.802, 4.647], [0.065, 7.518, 7.134], [7.884, 7.473, 9.33], [0.044, 10.38, 5.316], [0.509, 8.617, 0.115], [1.835, 5.687, 9.031], [9.168, 3.664, 10.089], [6.576, 1.916, 0.806], [6.939, 2.399, 8.105]], "O": [[7.464, 8.176, 0.575], [9.946, 9.469, 6.898], [3.374, 5.632, 6.012], [2.165, 6.636, 2.69], [5.721, 0.837, 8.707], [2.498, 4.649, 0.803], [9.862, 5.279, 2.632], [8.097, 7.232, 3.401], [8.083, 0.871, 7.216], [4.405, 1.943, 0.439], [6.885, 6.236, 8.042], [3.618, 1.876, 7.726], [7.958, 9.456, 8.697], [9.883, 7.633, 9.099], [9.877, 9.186, 3.897], [9.729, 10.311, 0.258], [5.687, 6.2, 2.812], [9.166, 1.225, 4.71], [0.854, 5.485, 4.768], [0.66, 3.13, 3.747], [1.807, 7.045, 0.039], [0.078, 5.079, 10.169], [3.817, 4.452, 2.969], [6.803, 9.49, 3.457], [4.52, 3.03, 5.325], [10.268, 7.629, 1.648], [0.541, 5.661, 7.565], [4.219, 8.392, 1.601], [2.223, 3.793, 8.541], [4.244, 9.555, 7.045], [7.481, 2.868, 6.049], [5.655, 3.96, 7.654], [6.364, 3.219, 9.871], [3.875, 10.007, 9.879], [8.537, 3.746, 8.195], [10.518, 2.016, 9.338], [10.611, 1.031, 2.527], [10.331, 1.464, 6.871], [5.96, 0.575, 5.754], [1.736, 0.725, 4.394], [1.08, 8.063, 5.281], [2.378, 1.976, 2.026], [5.805, 8.409, 8.745], [1.849, 0.164, 6.87], [6.111, 5.77, 5.335], [7.93, 1.193, 2.374], [1.791, 3.202, 6.106], [5.998, 10.574, 1.037], [8.127, 1.585, 9.832], [4.238, 7.819, 4.733], [7.636, 4.095, 3.63], [0.739, 9.913, 9.089], [8.016, 3.491, 1.2], [2.095, 7.694, 7.984], [5.696, 2.471, 2.698], [9.308, 6.778, 5.818], [4.99, 4.518, 0.775], [5.267, 6.77, 0.007], [3.959, 5.62, 8.562], [7.873, 5.552, 10.283], [10.433, 2.987, 1.101], [6.611, 8.365, 6.103], [2.263, 1.317, 9.742], [1.601, 9.983, 1.096], [9.76, 3.631, 5.69], [4.384, 0.287, 3.639]], "Si": [[1.288, 1.715, 3.214], [0.668, 3.952, 5.21], [8.944, 2.084, 6.096]], "Y": [[3.71, 0.78, 5.679], [7.941, 5.048, 6.377], [4.926, 7.111, 7.01], [3.639, 10.579, 1.665], [7.665, 5.686, 1.87], [8.557, 9.565, 2.091]]}}, "structure_relaxed_by_dft": {"cubic_cell_side_angstrom": 10.582, "positions_angstrom": {"Al": [[3.855, 3.313, 1.522], [4.086, 1.211, 9.38]], "Hf": [[9.408, 0.154, 8.691], [0.688, 1.133, 0.479], [6.386, 9.897, 7.35], [9.954, 7.087, 3.842], [5.482, 8.753, 0.088], [2.609, 9.531, 8.289], [6.271, 0.854, 3.841], [6.171, 7.735, 4.197], [1.442, 2.033, 7.931], [0.801, 5.274, 1.345], [5.747, 5.066, 9.475], [3.722, 3.924, 7.0], [3.941, 6.193, 1.538], [5.454, 4.234, 4.003], [9.125, 2.921, 2.826], [2.508, 6.78, 4.586], [0.052, 7.48, 7.07], [7.874, 7.436, 9.289], [0.066, 10.317, 5.317], [0.502, 8.508, 0.179], [1.824, 5.684, 8.975], [9.111, 3.648, 10.016], [6.585, 1.9, 0.776], [6.899, 2.38, 8.037]], "O": [[7.415, 8.079, 0.588], [9.903, 9.434, 6.909], [3.359, 5.598, 5.934], [2.05, 6.535, 2.654], [5.723, 0.826, 8.697], [2.581, 4.524, 0.772], [9.758, 5.214, 2.643], [8.018, 7.22, 3.376], [8.072, 0.856, 7.193], [4.44, 1.941, 0.389], [6.875, 6.206, 7.996], [3.613, 1.867, 7.69], [7.937, 9.423, 8.708], [9.873, 7.592, 9.07], [9.821, 9.166, 3.891], [9.694, 10.286, 0.283], [5.601, 6.221, 2.812], [9.167, 1.196, 4.696], [0.824, 5.5, 4.773], [0.742, 3.174, 3.711], [1.809, 6.934, 0.092], [0.067, 5.067, 10.074], [3.742, 4.485, 2.985], [6.765, 9.546, 3.497], [4.505, 3.01, 5.291], [10.119, 7.648, 1.682], [0.537, 5.617, 7.495], [4.205, 8.346, 1.629], [2.219, 3.782, 8.515], [4.242, 9.506, 7.064], [7.442, 2.827, 5.981], [5.641, 3.942, 7.611], [6.428, 3.236, 9.814], [3.882, 9.947, 9.861], [8.54, 3.695, 8.097], [10.502, 2.029, 9.353], [10.563, 1.108, 2.488], [10.303, 1.474, 6.878], [5.937, 0.593, 5.781], [1.72, 0.722, 4.376], [1.08, 8.069, 5.263], [2.413, 1.938, 2.016], [5.815, 8.356, 8.714], [1.83, 0.138, 6.852], [6.056, 5.791, 5.316], [7.863, 1.272, 2.418], [1.775, 3.192, 6.102], [6.032, 10.511, 1.029], [8.119, 1.578, 9.793], [4.183, 7.839, 4.722], [7.53, 4.081, 3.621], [0.73, 9.855, 9.11], [8.022, 3.47, 1.198], [2.088, 7.656, 7.964], [5.533, 2.517, 2.622], [9.258, 6.76, 5.77], [5.094, 4.523, 0.834], [5.153, 6.74, 10.538], [3.942, 5.585, 8.487], [7.852, 5.518, 10.219], [10.509, 3.15, 1.136], [6.584, 8.342, 6.072], [2.276, 1.254, 9.682], [1.6, 9.921, 1.114], [9.71, 3.6, 5.585], [4.39, 0.322, 3.639]], "Si": [[1.307, 1.726, 3.198], [0.676, 3.96, 5.194], [8.918, 2.06, 6.076]], "Y": [[3.697, 0.738, 5.671], [7.895, 5.039, 6.306], [4.878, 7.112, 6.962], [3.65, 10.52, 1.676], [7.553, 5.678, 1.832], [8.493, 9.541, 2.094]]}}, "run_times": ["melt and quench on the learned potential PET-MAD-S 1.6 (with VASP's single points, to correct its pressure), 6 runs (99 to 101 atoms): 5,956 to 7,505 s each on 4 vCPUs (AMD EPYC).", "r²SCAN+rVV10 relaxation in VASP, 6 runs (99 to 101 atoms): 261 to 646 s each on 16 vCPUs (AMD EPYC, Intel Xeon).", "r²SCAN response to a field in VASP, 4 runs (99 to 101 atoms): 1,023 to 3,679 s each on 16 vCPUs (AMD EPYC, Intel Xeon).", "r²SCAN+rVV10 force constants in VASP, 4 runs (99 to 101 atoms): 654 to 1,252 s each on 16 vCPUs (AMD EPYC, Intel Xeon).", "r²SCAN+rVV10 elastic constants in VASP, 6 runs (99 to 101 atoms): 971 to 1,570 s each on 16 vCPUs (AMD EPYC, Intel Xeon).", "HSE06 levels in VASP, 4 runs (99 to 101 atoms): 232 to 386 s each on 16 vCPUs (AMD EPYC, Intel Xeon).", "r²SCAN optical spectrum in VASP, 4 runs (99 to 101 atoms): 630 to 951 s each on 16 vCPUs (AMD EPYC, Intel Xeon)."]}